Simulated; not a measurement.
{"formula": "AgSn5", "space_group": "Cmmm", "property": "orbital make-up of the electronic states", "method": {"name": "r²SCAN, with Löwdin's projections of the states", "program": "our DFT code", "known_error": "In our tests on 61 crystals, our DFT code and VASP agreed within 0.05 eV on a centre and 1 point on a share nine times in ten, but another choice of orbitals often changes a share by 10 to 60% of itself, and typically moves a centre by 0.1 eV, or by 0.3 for an early metal's d and 0.7 for a metal's p."}, "notes": ["Our DFT code projects the states on free atoms' orbitals, made orthogonal by Löwdin's method, and our own script averages over energy, so counts and shares are approximate.", "A shell's centre is the mean energy of the middle 80% of its filled states, over all its element's atoms, and its marks are the means around their 10% and 90% points. Its count includes its share of the bonds, so a formally empty shell has one too.", "Energies are from the Fermi level, and states are counted down to −12 eV, or −17 for Sn 5s and Sn 5p. A shell may have gaps between its marks, so its centre is a mean and needn't be a level. Weight in a distant band can pull a mark far out, and the centre too.", "Densities of states are of both spins, and are converged to about 5%, except beside narrow peaks and in dips. Those at the Fermi level are averaged over about 0.1 eV, so beside a steep edge they take in its tail.", "The rest of the states lies in shells that aren't named, such as most elements' outer s, or in no orbital, as between the atoms. Most metals' empty p shells aren't projected on, so their neighbours' counts and shares take in part of that weight.", "These states are calculated without spin–orbit coupling, which would split Sn 5p.", "The remaining notes are on the crystal's structure and ground state.", "r²SCAN puts grey tin, the reference for Sn, about 0.1 eV per atom too far below white tin, the metal (against the real difference in Mehl et al., arXiv:2010.07168). So a metal's formation energy can be about 0.1 eV too high for each Sn atom, as our fit to measured intermetallics also finds, with a wide scatter. That changes its energy above the hull only where elemental Sn is a competing phase."], "structure": {"cell": {"a": 3.202, "b": 17.732, "c": 5.546}, "sites": [["Ag", "2a", 0, 0, 0], ["Sn", "2c", 0.5, 0, 0.5], ["Sn", "4i", 0, 0.3597, 0], ["Sn", "4j", 0, 0.1707, 0.5]], "relaxed_in": "r²SCAN", "starting_structure": "a calculated one from the Alexandria database"}, "values": {"filled_shells": {"Ag 4d": {"electrons_per_atom": 9.8, "centre_eV": -5.08, "lower_mark_eV": -6.0, "upper_mark_eV": -4.3}, "Sn 5s": {"electrons_per_atom": 1.7, "centre_eV": -6.61, "lower_mark_eV": -10.0, "upper_mark_eV": -1.8}, "Sn 5p": {"electrons_per_atom": 2.4, "centre_eV": -3.29, "lower_mark_eV": -8.4, "upper_mark_eV": -0.5}}, "states_at_the_fermi_level_per_eV_per_atom": 0.44, "mean_states_per_eV_per_atom_in_ranges_from_the_fermi_level": {"−1.5 to 0 eV": 0.47, "−0.3 to 0 eV": 0.45, "0 to 0.3 eV": 0.45, "0 to 1.5 eV": 0.49}, "shares_at_the_fermi_level_percent": {"Sn 5p": 78, "Sn 5s": 14, "Ag 4d": 2, "the rest": 6}, "states_at_the_fermi_level_per_eV_per_atom_of_its_element": {"Ag 4d": 0.05, "Sn 5s": 0.076, "Sn 5p": 0.41}}, "ground_state": {"method": "r²SCAN", "program": "our DFT code", "energy_above_hull_meV_per_atom": 234, "magnetic_order": "none"}, "notes_on_the_results": {"notes": ["Within 1.5 eV of the Fermi level the density of states, per eV and atom and averaged over about 0.1 eV, is highest (0.55) at +1.25 eV. Within 1.5 eV of the Fermi level it is lowest (0.43) at −1.20 eV."]}, "run_times": {"this_property": ["Our DFT code, r²SCAN single point with density of states (6 atoms, 847 k-points, 5,292-point k-mesh for the density of states): 56 s on 16 vCPUs (Intel Xeon)."]}}